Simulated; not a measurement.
{"step": "Al(iPr-amd)Cl2* → Al(iPr-amd)Cl* + Cl*", "abbreviations": {"iPr-amd": "N,N'-diisopropylacetamidinate, C8H17N2"}, "face": "CoAl(110)", "about": "Part of a network of reactions for the thermal atomic layer deposition of CoAl on itself. The slab was cut from the crystal at rev-vdW-DF2's lattice (a = 2.839 Å), and is 6.2 Å thick, with its lowest 50% of atoms held and Al and Co outermost. It's the face that NiAl and RhAl have lowest in rev-vdW-DF2, and its surface energy is 5% above that of CoAl's own lowest, (210), at the middle of the film's range of chemical potentials. In rev-vdW-DF2's tests of this slab with Cl, CO and an adatom, a finer k-mesh than the energies' moved an energy of adsorption by up to 0.02 eV (0.8%), a wider cell (where the site was the same) by 0.006 eV (0.3%), and more held layers by 0.04 eV (1.9%), where the percentages are of those energies' mean size. The clean slab has no moment in rev-vdW-DF2, but r²SCAN+rVV10 has a magnetic state that is 41 meV an atom lower, which isn't used.", "method": "Plane-wave PAW DFT in our DFT code. rev-vdW-DF2 made the structures and vibrations, from starts that learned potentials proposed, and r²SCAN+rVV10, optB88-vdW and RPBE are single points on those structures. optB88-vdW is close kin to rev-vdW-DF2, so their agreement shows little, and RPBE has no dispersion, so it binds large fragments too weakly. A star marks what is adsorbed. Each fragment is alone in its cell on a clean face, where a film that grows is crowded and rough. Energies are electronic, with no zero-point energy unless they say so. The slab is Al56Co56, with its lowest 56 atoms held, in a cell of 1.60 nm² by 25 Å, with a dipole correction. Its k-mesh is 2×2 shifted for structures and 2×2 shifted for energies, which are extrapolated from a Gaussian smearing of 0.2 eV. Each energy had a search for lower electronic states. rev-vdW-DF2's also tested for a magnet, and the other methods have spin only where it found one. Wavenumbers are with the slab held still, so by the reduced mass the stretch of a bond to one of its atoms is too low, by up to about half where that atom is much the lighter. Reactants and products are each at their lowest found, and apart, from runs that aren't among those timed here. Free molecules and solids were relaxed in rev-vdW-DF2 too, in cells and meshes of their own, and each method has one cutoff for them and the slab. Atoms count as bonded within 1.22 times the sum of their covalent radii plus 0.1 Å, and hollows of different stacking aren't told apart.", "search": "The learned potential PET-MAD began 18 scans and 40 guesses with the bonds half made, and refined the lowest, which it also tried at 24 other places. Another learned potential climbed from 32 copies of the lowest tops. DFT tried 4 of the lowest paths, and a lower one may exist. Moves between sites and conformers are taken to be faster than the step. One calculator jumped between all these structures, which is the likely cause of any warning on its trajectory's energy.", "known_errors": ["Against 15 barriers of small molecules on Ru, Rh, Ir and NiAl, derived from measurements (three are those of functionals that match molecular beams, one of them RPBE), the mean absolute error was 0.41 eV (46% of the mean size) in rev-vdW-DF2, 0.50 (55%) in r²SCAN+rVV10, 0.35 (39%) in optB88-vdW and 0.16 (18%) in RPBE. On average rev-vdW-DF2 put the 7 from the gas 0.56 eV (77%) too low, the 5 splittings on the surface 0.29 eV (31%) too low and the 3 recombinations 0.28 eV (22%) too high. In rev-vdW-DF2, 29 differences between them of over 0.2 eV (0.87 on average) were 58% off, and 86% had the right sign. So rev-vdW-DF2 missed our pass mark (0.2 eV and 25%, with differences under 50% off and 85% right in sign). RPBE met it. Trends between faces are barely tested. No measured case had a halogen, a precursor or a large ligand, or was on Mo or a silicide.", "In all 26 whole reactions that were checked against tabulated enthalpies (of metal halides, carbonyls and RuO₄), all four methods put the way from the gaseous precursor to the film too far uphill, by a mean 1.6 to 1.9 eV a molecule (47% to 57% of the mean size). Their spread doesn't show this error, and how it's shared among the steps is unknown.", "A random 162 steps were searched again on PET-MAD alone, about three times as hard and from another seed. In rev-vdW-DF2 its top was over 0.1 eV lower (about 14% of a typical barrier) in 24, and that much higher in 11. Only 10 of the lower ones were converged saddles that lead to the products, and those were at most 0.5 eV lower.", "As a test of the program alone, VASP made r²SCAN+rVV10 single points on the same structures for 1099 steps of smaller fragments without spin. Its barriers differed from our DFT code's by a mean 0.004 eV (0.6% of their mean size), and by at most 0.03."], "outcome": "The top is a saddle that was converged on DFT's forces, with a negative curvature along its mode. DFT relaxations from its two sides gave the structures before and after it. Those could stop at 0.05 eV/Å, so either may be a shelf and no true minimum.", "top_above_the_reactants_eV": {"rev-vdW-DF2": 0.15, "r²SCAN+rVV10": 0.26, "optB88-vdW": 0.14, "RPBE": 0.06, "range": "0.20 eV, 131% of their mean size (0.12 eV without RPBE)"}, "top_above_the_free_molecule_eV": {"rev-vdW-DF2": -1.47, "r²SCAN+rVV10": -1.69, "optB88-vdW": -1.46, "RPBE": 1.1, "range": "2.79 eV, 195% of their mean size (0.23 eV without RPBE)", "signs": "differ, but only by RPBE's"}, "reaction_energy_eV": {"rev-vdW-DF2": -0.68, "r²SCAN+rVV10": -0.68, "optB88-vdW": -0.7, "RPBE": -1.5, "range": "0.82 eV, 92% of their mean size (0.02 eV without RPBE)", "signs": "agree"}, "rates": {"about": "By transition-state theory, at kT/h over the highest in free energy of the top and the two sides, with no tunnelling, diffusion or count of equivalent paths. Where two fragments meet, a constant is per site, and is to be multiplied by both coverages. The adsorbate's atoms vibrate harmonically on a rigid slab, with imaginary modes and those under 50 cm⁻¹ raised to that, which understates the entropy of what is loosely bound.", "°C": [200, 300, 400], "forward": {"rev-vdW-DF2_zero_point_change_to_the_top_eV": 0.0, "rev-vdW-DF2_prefactor_over_the_top_at_300_°C_per_s": "6.8e+12", "log10_rate_constant_per_s": {"rev-vdW-DF2": [11.3, 11.5, 11.7], "r²SCAN+rVV10": [10.0, 10.5, 10.9], "optB88-vdW": [11.3, 11.6, 11.8], "RPBE": [12.2, 12.3, 12.4], "range": [2.2, 1.8, 1.5], "range_without_RPBE": [1.3, 1.1, 0.9]}}, "backward": {"rev-vdW-DF2_zero_point_change_to_the_top_eV": -0.02, "rev-vdW-DF2_prefactor_over_the_top_at_300_°C_per_s": "1.1e+11", "log10_rate_constant_per_s": {"rev-vdW-DF2": [2.5, 4.0, 5.0], "r²SCAN+rVV10": [1.2, 2.9, 4.1], "optB88-vdW": [2.4, 3.9, 4.9], "RPBE": [-5.4, -2.5, -0.5], "range": [7.9, 6.5, 5.5], "range_without_RPBE": [1.3, 1.1, 0.9]}}, "from_the_gas": {"about": "Of an ideal gas that is trapped at every collision, and then either leaves or takes this step, on 15 sites a nm².", "collisions_per_site_and_s_at_10_Pa": [5200.0, 4700.0, 4400.0], "log10_chance_per_collision": {"rev-vdW-DF2": [0.0, 0.0, 0.0], "r²SCAN+rVV10": [0.0, 0.0, 0.0], "optB88-vdW": [0.0, 0.0, 0.0], "RPBE": [-19.4, -17.2, -15.7], "range": [19.4, 17.2, 15.7], "range_without_RPBE": [0.0, 0.0, 0.0]}}}, "in_rev-vdW-DF2": {"apart": {"Al(iPr-amd)Cl2*": "Al to 2 Al and 2 Co; N to 1 Al; N to 1 Co; H to 1 Co; Cl to 1 Co", "Al(iPr-amd)Cl*": "Al to 2 Al and 1 Co; Cl to 1 Co", "Cl*": "Cl to 1 Al and 2 Co"}, "along_the_path": {"before": {"eV_against_the_top_on_the_structures_mesh": -0.13, "parting_Al1–Cl29_Å": 2.36, "bonded": "Al to 2 Al and 1 Co; N to 1 Al; N to 1 Co; Cl to 1 Co"}, "top": {"eV_against_the_top_on_the_structures_mesh": 0.0, "parting_Al1–Cl29_Å": 3.01, "bonded": "Al to 2 Al and 1 Co; N to 1 Al; N to 1 Co; Cl to 1 Al and 1 Co"}, "after": {"eV_against_the_top_on_the_structures_mesh": -0.42, "parting_Al1–Cl29_Å": 4.96, "bonded": "Al to 2 Al and 2 Co; N to 1 Al; N to 1 Co; Cl to 1 Al and 2 Co"}}, "at_the_top": {"bonds_to_the_slab_Å": {"Al1–Co(s)": [2.21], "Al1–Al(s)": [2.83, 3.13], "N7–Al(s)": [2.15], "N18–Co(s)": [2.07], "Cl29–Co(s)": [2.32], "Cl29–Al(s)": [2.75]}, "own_bonds_Å": {"C2–C6": 1.5, "Al1–N7": 2.02, "C6–N7": 1.39, "N7–C8": 1.51, "C8–C10": 1.53, "C8–C14": 1.53, "C6–N18": 1.32, "N18–C19": 1.5, "C19–C21": 1.52, "C19–C25": 1.53, "Al1–Cl30": 2.14}, "bader_charge_e": -0.38, "bader_charges_e": {"Al1": 1.99, "C2": 0.03, "C6": 0.92, "N7": -1.44, "C8": 0.28, "C10": 0.01, "C14": 0.01, "N18": -1.12, "C19": 0.29, "C21": 0.01, "C25": 0.01, "Cl29": -0.68, "Cl30": -0.81}, "work_function_eV": {"clean": 5.01, "with_it": 4.26}, "d_band_centre_of_the_bonded_atoms_when_clean_eV": -0.72, "largest_move_of_a_slab_atom_Å": 0.25, "wavenumbers_cm-1": "83i 38 52 57 69 80 87 106 123 124 140 148 169 174 181 199 201 214 230 230 244 268 291 309 329 343 391 413 425 431 512 517 567 594 695 748 772 858 890 895 901 931 933 983 1005 1007 1096 1104 1113 1119 1143 1152 1222 1249 1256 1281 1345 1350 1355 1369 1371 1379 1405 1415 1422 1427 1428 1435 1443 1448 1453 1461 1485 2522 2665 2899 2931 2939 2945 2983 2987 2995 3000 3009 3014 3022 3024 3034 3068 3106", "structure_Å": "Al1 0.00 0.00 1.93; C2 -2.86 -0.45 4.26; H3 -2.26 0.29 4.79; H4 -2.65 -1.43 4.71; H5 -3.92 -0.22 4.43; C6 -2.53 -0.44 2.80; N7 -1.88 0.67 2.26; C8 -2.07 2.04 2.88; H9 -1.82 2.71 2.02; C10 -3.52 2.36 3.23; H11 -3.65 3.45 3.26; H12 -3.82 1.97 4.22; H13 -4.21 1.96 2.47; C14 -1.09 2.43 3.99; H15 -0.04 2.25 3.70; H16 -1.19 3.51 4.16; H17 -1.27 1.92 4.94; N18 -2.73 -1.47 2.00; C19 -3.39 -2.70 2.55; H20 -3.71 -3.25 1.62; C21 -2.40 -3.64 3.24; H22 -1.51 -3.80 2.62; H23 -2.88 -4.61 3.42; H24 -2.06 -3.24 4.21; C25 -4.70 -2.52 3.32; H26 -4.56 -2.39 4.40; H27 -5.29 -1.67 2.93; H28 -5.31 -3.43 3.18; Cl29 2.07 2.17 2.05; Cl30 0.62 -0.92 3.77; Al(s) 0.33 -2.43 -0.01; Al(s) -2.00 0.85 0.13; Co(s) 0.34 0.01 -0.25; Co(s) -2.06 -1.65 0.05; Al(s) 0.31 2.48 -0.04; Co(s) 2.67 1.61 -0.13"}}, "notes": ["Whatever has over nine atoms other than H is in a wider cell than the rest. Each energy is taken against its own cell's clean slab.", "In RPBE the reactant lies above the free molecule at this structure, so that method's rates here mean little.", "No barrier was sought between the gas and its adsorbed state."], "doubts": ["Some of these results are doubtful; see the notes after them."], "notes_on_the_results": {"doubts": ["Al(iPr-amd)Cl2* had the program's warning on its electronic state: unconfirmed nonmagnetic state.", "Al(iPr-amd)Cl* had the program's warning on its electronic state: unconfirmed nonmagnetic state."]}, "run_times": ["a search for a fragment's poses with the learned potential PET-MAD (142 atoms): 3,068 s on 16 vCPUs (Intel Xeon).", "a search for a step's saddles with the learned potential PET-MAD (142 atoms): 1,380 s on 16 vCPUs (Intel Xeon).", "rev-vdW-DF2 search for a saddle and its ends in our DFT code, with the learned potential PET-MAD choosing the steps, 2 runs (142 atoms): 790 to 1,054 s each on 16 vCPUs (AMD EPYC).", "rev-vdW-DF2 relaxation of a slab in our DFT code (112 atoms): 90 s on 16 vCPUs (AMD EPYC).", "rev-vdW-DF2 single point on a slab in our DFT code, with a search for lower electronic states, 3 runs (112 to 142 atoms): 39 to 1,614 s each on 16 vCPUs (AMD EPYC).", "r²SCAN+rVV10 single point on a slab in our DFT code, with a search for lower electronic states, 2 runs (112 to 142 atoms): 208 to 229 s each on 16 vCPUs (AMD EPYC).", "optB88-vdW single point on a slab in our DFT code, with a search for lower electronic states, 2 runs (112 to 142 atoms): 59 to 104 s each on 16 vCPUs (AMD EPYC, Intel Xeon).", "RPBE single point on a slab in our DFT code, with a search for lower electronic states, 2 runs (112 to 142 atoms): 37 to 40 s each on 16 vCPUs (AMD EPYC).", "searches for saddles and their ends with a learned potential, and not DFT (142 atoms): 31 s on one shared H100.", "rev-vdW-DF2 force constants of an adsorbate by finite differences in our DFT code, 5 runs (142 atoms): 982 to 6,425 s each on 16 vCPUs (AMD EPYC, Intel Xeon)."]}